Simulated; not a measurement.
{"formula": "Sr8As3PBr4", "space_group": "R-3m", "property": "spin–orbit splittings at the band edges", "method": {"name": "r²SCAN with spin–orbit coupling", "program": "dft", "known_error": "In our tests on 11 semiconductors with no atom heavier than tellurium, r²SCAN's split-off energies were typically 5% under the measured ones (in Carrier and Wei, arXiv:cond-mat/0403409), while its gaps are usually too narrow, and its spin splittings have had only one test against measurement (Sakano et al., arXiv:1205.3005)."}, "notes": ["The bands, and so the gap, were made self-consistent with spin–orbit coupling, with no atom moved.", "The crystal has an inversion, which with time reversal keeps every level twofold, so no band's spins are split.", "The remaining notes are on the crystal's structure and ground state.", "The gap in r²SCAN+rVV10 is typically 20 to 30% too narrow, by our tests."], "structure": {"cell": {"a": 9.018, "c": 21.968}, "sites": [["Sr", "6c", 0, 0, 0.2383], ["Sr", "18h", 0.165, 0.835, 0.5711], ["As", "9d", 0.5, 0, 0.5], ["P", "3b", 0, 0, 0.5], ["Br", "3a", 0, 0, 0], ["Br", "9e", 0.5, 0, 0]], "relaxed_in": "r²SCAN+rVV10", "starting_structure": "a calculated one from the Alexandria database"}, "values": {"r²SCAN_gap_without_the_coupling_eV": 1.7, "r²SCAN_gap_with_the_coupling_eV": 1.64, "valence_top_at": "Γ", "conduction_bottom_at": "Γ", "valence_spin_splitting_meV": 0, "valence_spin_splitting_coefficient_α_eV_Å": 0, "conduction_spin_splitting_meV": 0, "conduction_spin_splitting_coefficient_α_eV_Å": 0}, "ground_state": {"method": "r²SCAN+rVV10", "program": "dft", "energy_above_hull_meV_per_atom": 1, "magnetic_order": "none"}, "notes_on_the_results": {"notes": ["Without the coupling, neither edge is a threefold level that lies clear of the other bands, so no split-off energy is given."]}, "run_times": {"this_property": ["r²SCAN single point, 2 runs (16 atoms): 9 s (3×3×3 k-mesh) and 16 s (80 k-points) on 4 vCPUs (AMD EPYC).", "r²SCAN single point with band energies (16 atoms, 3×3×3 k-mesh, bands at 35 k-points): 20 s on 16 vCPUs (AMD EPYC).", "r²SCAN single point with band energies (16 atoms, 3×3×3 k-mesh, bands at 3 k-points): 11 s on 4 vCPUs (AMD EPYC).", "r²SCAN+SOC single point with band energies (16 atoms, 3×3×3 k-mesh, with a search for the band edges over many further k-points): 10 s on 16 vCPUs (AMD EPYC).", "Together these used 10 vCPU-minutes."]}}